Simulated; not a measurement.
{"reaction": "AlH2(OtBu) → AlH + tBuOH", "what": "Reductive elimination of H–OtBu from (tert-butoxo)dihydridoaluminium, in the gas", "ligands": {"OtBu": "tert-butoxo"}, "about": "Each species is calculated as one uncharged molecule in vacuum, in its lowest form found, whatever its form in a real solid, liquid or vapour. Molecules are chosen to fill series, and some have never been made.", "series": ["Reductive elimination of H–OtBu from MH2(OtBu), in the gas", "Reductive elimination of H–X from AlH2X, in the gas"], "method": {"program": "The DFT code, in Gaussian basis sets, with all electrons and scalar relativity (X2C).", "structures": "Shapes, conformers and spins were searched with the learned potential OrbMol-v2. The lowest few of each spin were then relaxed in PBE0-D3(BJ), which also gave the harmonic vibrations. That used x2c-TZVPPall on C and H, and the energies' basis on other atoms.", "energies": "Single points on those structures, each with a search for lower electronic states, in x2c-TZVPPall (quadruple zeta from K on) with added diffuse functions, and with no counterpoise correction. Open shells are unrestricted, and so is a singlet where that lowers it. Each species has the spin that is lowest in ωB97M-V, which is the main method. ωB97M(2) is a double hybrid.", "CCSD(T)": "On restricted Hartree–Fock orbitals, in x2c-TZVPPall, plus MP2's change on going to x2c-QZVPPall with added diffuse functions. Hf to Hg instead have cc-pwCVTZ-PP and cc-pwCVQZ-PP, with core potentials. The valence is correlated, with any shells just under it, and the rest is frozen. It isn't extrapolated to a complete basis.", "thermal_terms": "An ideal gas at 1 bar, of rigid rotors with PBE0-D3(BJ)'s unscaled harmonic vibrations. The entropy of modes under about 100 cm⁻¹ is damped by Grimme's formula. Only one conformer counts, so entropies and free energies of floppy molecules are rough. All the methods share these terms, and the spin–orbit shift.", "charges_and_bond_orders": "Intrinsic charges and spin populations come from the DFT code's own form of intrinsic atomic orbitals, and bond orders are Wiberg–Mayer indices in similar orbitals.", "spin_orbit_coupling": "Only degenerate radicals' first-order lowering is counted, from their PBE0 orbitals, or for a free atom from the DFT code's built-in PBE atom."}, "check_against_measurements": "This reaction counts as unchecked, as the check had too few cases like it. On 16 measured enthalpies of reductive elimination (of H2, CH4, SiH4 or a halogen, mostly from groups 13 and 14), ωB97M-V is off by a mean of 11 kJ/mol (3.7%), and passes the marks that were set beforehand.", "check_of_the_search": "Of 139 random reactions that were searched again, with 2.5 times the effort and other random starts, 0 of 263 species and 2 of 32 saddles came out over 4 kJ/mol lower. The largest fall in a barrier was 41 kJ/mol (13%). The reaction enthalpies moved by a mean of 0.1 kJ/mol (0.04%). That leaves out 1 whose repeat hadn't ended.", "products_less_reactants": {"enthalpy_at_298_K_kJ_per_mol": {"ωB97M-V": 247.2, "PBE0-D3(BJ)": 249.1, "r²SCAN-D4": 273.1, "ωB97M(2)": 249.0, "CCSD(T)": 249.8}, "agreement": "The 5 values agree on its sign. They span 26 kJ/mol, or 10% of ωB97M-V's.", "its_parts_kJ_per_mol": {"ωB97M-V electronic energy": 243.9, "spin–orbit shift": 0.0, "PBE0-D3(BJ) zero-point energy": 0.6, "heating to 298 K": 2.8}, "PBE0-D3(BJ)_entropy_at_298_K_J_per_mol_K": 137, "ωB97M-V_Gibbs_energy_at_1_bar_kJ_per_mol": {"298 K": 206, "500 K": 177, "700 K": 149}, "D3(BJ)_dispersion's_part_of_PBE0's_value_kJ_per_mol": 6.9}, "barrier": {"path": "One step, in the reactant's spin, in which a hydrogen moves from the centre to the ligand, which leaves. No other mechanism was searched, and one may be faster.", "search": "It's the lowest found in 24 tries with the learned potential OrbMol-v2, refined in PBE0-D3(BJ). Only the potential's own saddle, which lies close by, was followed downhill to both sides.", "check_against_measurements": "This reaction counts as unchecked, as the check had too few cases like it. A check on 9 measured activation energies (of β-hydride elimination from alkyls of B, Al and Ga, and of the decay of SiH4, Si2H6 and GeH4) missed its marks, as only 5 gave a saddle in PBE0. With ωB97M-V added for such saddles, 9 of the same cases give one, and ωB97M-V is off by a mean of 10 kJ/mol (6.3%), and most on Si2H6, whose saddle lies under its products. Its changes between like molecules are 83% off, and too few are clear for a verdict.", "from_the_separate_reactants_to_the_saddle_without_tunnelling": {"enthalpy_at_298_K_kJ_per_mol": {"ωB97M-V": 294.0, "PBE0-D3(BJ)": 278.4, "r²SCAN-D4": 276.7, "ωB97M(2)": 296.4, "CCSD(T)": 292.7}, "agreement": "The 5 values agree on its sign. They span 20 kJ/mol, or 7% of ωB97M-V's.", "its_parts_kJ_per_mol": {"ωB97M-V electronic energy": 302.8, "spin–orbit shift": 0.0, "PBE0-D3(BJ) zero-point energy": -8.9, "heating to 298 K": 0.1}, "PBE0-D3(BJ)_entropy_at_298_K_J_per_mol_K": 6, "ωB97M-V_Gibbs_energy_at_1_bar_kJ_per_mol": {"298 K": 292, "500 K": 291, "700 K": 290}, "D3(BJ)_dispersion's_part_of_PBE0's_value_kJ_per_mol": -0.6}, "saddle_in_PBE0-D3(BJ)": {"imaginary_wavenumber_cm⁻¹": 1521, "breaking": [{"bond": "Al–H", "length_Å": 1.725, "order": 0.61}, {"bond": "Al–O", "length_Å": 1.83, "order": 0.73}], "forming": [{"bond": "O–H", "length_Å": 1.307, "order": 0.34}], "moving_hydrogen's_intrinsic_charge_e": 0.17, "centre's_intrinsic_charge_e": 0.43, "atoms_Å": "Al 0.000 0.000 0.000; H -0.566 1.518 -0.094; H 1.313 -1.114 -0.103; C 3.329 0.983 -0.960; C 2.967 0.726 0.493; C 4.048 -0.067 1.199; C 2.662 2.024 1.217; O 1.747 -0.062 0.539; H 4.250 1.565 -1.026; H 3.480 0.043 -1.491; H 2.537 1.545 -1.460; H 4.226 -1.014 0.685; H 3.752 -0.283 2.226; H 4.985 0.494 1.218; H 3.521 2.696 1.172; H 1.810 2.529 0.755; H 2.426 1.833 2.264"}}, "rates": {"method": "Transition-state theory for this one path, with no tunnelling or recrossing. It's capped where the step or its reverse would outrun the collisions of hard spheres 5 Å across. It's the forward rate alone, in the high-pressure limit, so a small molecule at a reactor's pressure can be far slower, and a surface far faster. The rates aren't checked against measurements, and an error of 10 kJ/mol changes one 8-fold at 300 °C. The methods share their entropies, whose error can be tenfold too, and isn't in the spread.", "200 °C": {"log10_of_the_rate_per_s": {"ωB97M-V": -19.1, "PBE0-D3(BJ)": -17.4, "r²SCAN-D4": -17.2, "ωB97M(2)": -19.4, "CCSD(T)": -19.0}, "spread_across_methods_in_powers_of_ten": 2.2, "in_ωB97M-V": {"set_by": "the saddle", "ΔH_kJ_per_mol": 294, "log10_of_the_prefactor_of_exp(−ΔH/RT)_per_s": 13.3}}, "300 °C": {"log10_of_the_rate_per_s": {"ωB97M-V": -13.4, "PBE0-D3(BJ)": -12.0, "r²SCAN-D4": -11.8, "ωB97M(2)": -13.6, "CCSD(T)": -13.3}, "spread_across_methods_in_powers_of_ten": 1.8, "in_ωB97M-V": {"set_by": "the saddle", "ΔH_kJ_per_mol": 293, "log10_of_the_prefactor_of_exp(−ΔH/RT)_per_s": 13.3}}, "400 °C": {"log10_of_the_rate_per_s": {"ωB97M-V": -9.4, "PBE0-D3(BJ)": -8.2, "r²SCAN-D4": -8.0, "ωB97M(2)": -9.6, "CCSD(T)": -9.3}, "spread_across_methods_in_powers_of_ten": 1.5, "in_ωB97M-V": {"set_by": "the saddle", "ΔH_kJ_per_mol": 293, "log10_of_the_prefactor_of_exp(−ΔH/RT)_per_s": 13.4}}}, "species": [{"species": "AlH2(OtBu)", "name": "(tert-butoxo)dihydridoaluminium", "formula": "C4H11AlO", "spin": "singlet", "starts_relaxed": {"by the learned potential": 32, "by DFT, until clearly higher": 2}, "in_PBE0-D3(BJ)": {"bonds_to_the_centre": [{"ligand": "H", "count": 2, "distances_Å": {"Al–H": 1.576}, "bond_order": 0.91, "relaxed_force_constant_N_per_m": 218, "ligand's_intrinsic_charge_e": -0.23}, {"ligand": "OtBu", "count": 1, "distances_Å": {"Al–O": 1.685}, "bond_order": 0.85, "relaxed_force_constant_N_per_m": 400, "ligand's_intrinsic_charge_e": -0.46}], "angles_degrees": {"H–Al–H": [124], "H–Al–O": [116, 121]}, "centre's_charge_e": {"intrinsic": 0.95, "Bader": 2.31}, "dipole_moment_D": 1.14, "highest_filled_level_eV": -7.82, "orbital_gap_eV": 6.83, "zero_point_energy_kJ_per_mol": 365.5, "entropy_at_298_K_J_per_mol_K": 374, "strongest_harmonic_infrared_bands_[cm⁻¹,km/mol]": [[612, 215], [780, 220], [1084, 186], [1237, 168], [1952, 186]], "atoms_Å": "Al 0.000 0.000 0.000; H -1.159 -0.334 -1.015; H -0.060 -0.346 1.545; C 3.314 1.855 -1.390; C 2.589 1.261 -0.193; C 3.396 0.112 0.398; C 2.342 2.331 0.862; O 1.348 0.768 -0.660; H 4.287 2.257 -1.101; H 3.466 1.091 -2.154; H 2.721 2.660 -1.826; H 3.543 -0.668 -0.351; H 2.874 -0.321 1.255; H 4.377 0.452 0.736; H 3.282 2.757 1.219; H 1.737 3.137 0.444; H 1.815 1.907 1.721"}}, {"species": "AlH", "name": "aluminium monohydride", "formula": "HAl", "spin": "singlet", "spins_tried": ["singlet", "triplet"], "starts_relaxed": {"by the learned potential": 14, "by DFT, until clearly higher": 2}, "in_PBE0-D3(BJ)": {"bonds_to_the_centre": [{"ligand": "H", "count": 1, "distances_Å": {"Al–H": 1.665}, "bond_order": 0.94, "relaxed_force_constant_N_per_m": 153, "ligand's_intrinsic_charge_e": -0.26}], "centre's_charge_e": {"intrinsic": 0.26, "Bader": 0.78}, "dipole_moment_D": 0.12, "highest_filled_level_eV": -5.83, "orbital_gap_eV": 4.01, "zero_point_energy_kJ_per_mol": 9.8, "entropy_at_298_K_J_per_mol_K": 188, "strongest_harmonic_infrared_bands_[cm⁻¹,km/mol]": [[1635, 704]], "atoms_Å": "Al 0.000 0.000 0.000; H -1.273 0.524 0.938"}}, {"species": "tBuOH", "name": "tert-butanol", "formula": "C4H10O", "smiles": "CC(C)(C)O", "spin": "singlet"}], "run_times": ["search over shapes, conformers and spins, with the learned potential OrbMol-v2, 3 runs (2 to 17 atoms): 13 to 109 s each on 4 vCPUs (AMD EPYC, Intel Xeon).", "PBE0-D3(BJ) relaxations and vibrations, in the DFT code (17 atoms): 111 s on 8 vCPUs (AMD EPYC).", "single points in four functionals, with PBE0's charges and bond orders, in the DFT code, 2 runs (17 atoms): 79 to 105 s each on 8 vCPUs (AMD EPYC).", "PBE0-D3(BJ) relaxations and vibrations, in the DFT code, 2 runs (2 to 15 atoms): 14 to 30 s each on 4 vCPUs (AMD EPYC).", "single points in four functionals, with PBE0's charges and bond orders, in the DFT code, 2 runs (2 to 15 atoms): 17 to 38 s each on 4 vCPUs (AMD EPYC).", "CCSD(T) in a triple-zeta basis, and MP2 in a quadruple-zeta one, in the DFT code, 3 runs (15 to 17 atoms): 28 to 84 s each on 16 vCPUs (AMD EPYC).", "CCSD(T) in a triple-zeta basis, and MP2 in a quadruple-zeta one, in the DFT code (2 atoms): 6 s on 4 vCPUs (AMD EPYC).", "search for the saddle point, with the learned potential OrbMol-v2 (17 atoms): 130 s on 4 vCPUs (Intel Xeon).", "PBE0-D3(BJ) saddle search and vibrations, in the DFT code (17 atoms): 103 s on 8 vCPUs (AMD EPYC)."]}